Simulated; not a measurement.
{"formula": "InP", "space_group": "F-43m", "property": "point defect", "of": {"defect": "interstitial Au"}, "method": {"name": "HSE06 supercell at one k-point, with the atoms relaxed from where r²SCAN+rVV10 left them after a search in PBEsol, and corrected for its size, with r²SCAN+rVV10's changes of energy in a larger supercell of 128 atoms", "program": "VASP 6.6.1, with our DFT code for the band gap and the permittivities, and pydefect 0.10.1 for the correction", "known_error": "Twelve levels of V to Ni in five semiconductors, none an oxide or halide, lay 0.2 eV too near the valence band on average and up to 0.75; those tests had no larger supercell, no relaxation in the hybrid and no 4d or 5d guest. This method failed a later check on impurities of many sorts, though it would have passed without the cases in Ge. It missed 11 of 52 measured levels, and we allowed at most a fifth. With each missed one put at a band edge, it was off by 17% of the gap on average, and a guess of mid-gap by 24%. That leaves out 54 more, which it hadn't settled or hadn't been run for. Of the 33 in hosts other than Ge it missed 2, and was off by 9%, against that guess's 24%."}, "notes": ["Charges from +3 to −1 were calculated, in a supercell of 54 atoms whose images lie 12.5 Å apart. There, at one mean-value k-point, away from Γ, VASP relaxed 13 defect structures with PBEsol, and then, with r²SCAN+rVV10, the best at each charge that the defect held. A relaxation stops, often at its first step in the second functional, once it is predicted to gain under 4 meV more in the first or 8 meV in the second, and that gain is counted. One that runs out of steps may have up to 50 meV left. The size correction (after Kumagai and Oba) uses a static permittivity of 12.5.", "Where Au has a partly filled d or f shell, its levels are less sure, since its starting structures and spins come from semilocal functionals, and a hybrid too can misplace such a shell.", "Only its likeliest places were calculated, so a lower one may have been missed. Only the nearest neighbours are listed, so longer bonds may be left out.", "A shallow level's depth isn't the hybrid's own, since the model takes its mass and permittivity from the study in r²SCAN.", "Spin–orbit coupling is left out, though it is strong in the 5d shell of Au, so any level or spin that involves that shell is less sure."], "caution": "The crystal's structure or ground state is in some doubt; see the notes after the results.", "structure": {"cell": {"a": 5.886}, "sites": [["In", "4a", 0, 0, 0], ["P", "4c", 0.25, 0.25, 0.25]], "relaxed_in": "r²SCAN+rVV10", "starting_structure": "a measured one from the Crystallography Open Database"}, "values": {"host_band_gap_eV": 1.42, "stable_charges": [1, 0], "transition_levels": [{"charges": "+1/0", "above_valence_band_eV": 1.42, "below_conduction_band_eV": 0.0, "kind": "shallow donor"}]}, "ground_state": {"method": "r²SCAN+rVV10", "program": "our DFT code", "energy_above_hull_meV_per_atom": 0, "magnetic_order": "none"}, "notes_on_the_results": {"notes": ["VASP then relaxed the perfect cell and three of the defect's structures in HSE06, on the same lattice but without dispersion forces. The perfect cell's atoms hardly moved. The valence-band top is the perfect cell's highest level, moved by r²SCAN's step from its k-point to the true top, and the gap of 1.4 eV is HSE06's by our DFT code.", "With r²SCAN+rVV10, VASP also relaxed the states that are stable or nearly so in a larger supercell, of 128 atoms whose images lie 16.6 Å apart, and corrected them likewise. That changed their energies by +0.05 eV at +1 and −0.04 eV at 0. HSE06 wasn't run in that cell, and its energies at those charges are given the same changes.", "As the Fermi level rises through the gap, the defect's charge goes from +1 to 0. (+1/0) is shallow: no deeper state of its electron was found, and a hydrogen-like model with a calculated band mass of 0.097 free-electron masses binds it by under 0.01 eV. No negative state was found to be stable in the gap.", "Counting from the valence-band top, the study from r²SCAN+rVV10's energies, in the same gap, has (+1/0) shallow, under 0.01 eV from the conduction-band bottom by a hydrogen-like model.", "At a charge of +1, it has 3 P at 2.49 Å and 3 In at 2.73 to 2.76 Å.", "The defect's own relaxation in HSE06 gained 0.00 eV at +1, 0.01 eV at 0 and 0.00 eV at −1.", "The functionals r²SCAN+rVV10, HSE06 and DD-RSH-CAM agree that this defect can turn positive (a donor level), and that it is stable at a charge of +1 and 0. A level counts here however deep it is, and needn't dope the crystal. The one level that can be compared is (+1/0): r²SCAN+rVV10, HSE06 and DD-RSH-CAM make it shallow by the same hydrogen-like model, and differ by 1% of the gap. These results aren't independent: each hybrid starts from r²SCAN+rVV10's structures and spins and tries no other charge, and r²SCAN+rVV10 takes HSE06's band edges.", "Across a series of dopants between the atoms in this crystal, r²SCAN+rVV10, HSE06 and DD-RSH-CAM agree on the trend of the levels that all three give as values. Among 13 dopants, 31 pairs of those levels have the same charges and lie at least 5% of the gap apart in some functional, and all three put 31 of these pairs in the same order. That leaves out any level that one of them doesn't settle, on which they may agree less. On whether a dopant can turn positive, negative, both or neither anywhere in the gap, they agree for 12 of the 13 whose stable charges all three give.", "The remaining notes are on the crystal's structure and ground state.", "At its size, the gap in r²SCAN+rVV10 is typically 20 to 40% too narrow, by our tests, and can be under half the real one."]}, "run_times": {"this_property": ["Our DFT code, r²SCAN single point, 2 runs (2 atoms): 2 s (6×6×6 k-mesh) and 3 s (9×9×9 k-mesh) on 4 vCPUs (Intel Xeon).", "Our DFT code, r²SCAN single point with band energies, 3 runs (2 atoms): from 4 s (7×7×7 k-mesh, bands at 4 k-points) to 7 s (6×6×6 k-mesh, bands at 45 k-points) on 4 vCPUs, summing to 17 s.", "Our DFT code, HSE06 single point with band energies (2 atoms, 7×7×7 k-mesh, bands at 2 k-points): 11 s on 16 vCPUs (AMD EPYC).", "Our DFT code, r²SCAN DFPT Γ-point phonons, permittivity and Born charges with their ground state (2 atoms, 432 k-points, 2,000-point k-mesh for the density and further k-points of its own for the field's response): 14 s on 4 vCPUs (AMD EPYC).", "pydefect, finite-size charge corrections, 21 runs: 1 to 3 s each on 4 vCPUs, summing to 41 s.", "Its runs, timed or not, include those on the perfect crystal, and the semilocal search for the defect's structures."]}}